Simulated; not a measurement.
{"formula": "YBi2TaO7", "space_group": "Imma", "property": "Bader charges", "method": {"name": "r²SCAN, with Bader's analysis of the density", "program": "our DFT code", "known_error": "In our tests on over 100 crystals, our DFT code's and VASP's mean charges of an element differed by 0.01 e in the median, and by about 0.3 e at most, in perchlorates, where our DFT code's match a calculation with all the electrons."}, "notes": ["Sites are numbered by element in the order of the structure's list, and are given only where an element's atoms differ by 0.05 e or more.", "A Bader charge is not an oxidation state: in a salt it's usually smaller, and in an alloy it also counts how the atoms share the space.", "Our own script averages the atoms' charges, and gives any maximum of the density on a bond between two like atoms of a non-metal or metalloid to those atoms.", "The values leave out spin–orbit coupling.", "The remaining notes are on the crystal's structure and ground state.", "With spin–orbit coupling a gap in r²SCAN is usually too narrow, so it needn't be nearer the real one than the gap without."], "values": {"mean_charges_e": {"Y": 2.27, "Bi": 2.0, "Ta": 3.05, "O": -1.33}, "charges_of_unlike_sites_e": {"O1": -1.38, "O2": -1.31, "O3": -1.29, "O4": -1.33}, "mean_basin_volumes_Å3": {"Y": 12.8, "Bi": 18.0, "Ta": 8.8, "O": 14.3}}, "structure": {"cell": {"a": 7.599, "b": 7.675, "c": 10.812}, "sites": [["Y", "4c", 0.25, 0.25, 0.25], ["Bi", "4a", 0, 0, 0], ["Bi", "4d", 0.25, 0.25, 0.75], ["Ta", "4b", 0, 0, 0.5], ["O", "4e", 0, 0.25, 0.1406], ["O", "4e", 0, 0.25, 0.5191], ["O", "4e", 0, 0.25, 0.8691], ["O", "16j", 0.1918, 0.0119, 0.3734]], "relaxed_in": "r²SCAN", "starting_structure": "a calculated one from the Materials Project"}, "ground_state": {"method": "r²SCAN", "program": "our DFT code", "energy_above_hull_meV_per_atom": 76, "magnetic_order": "none"}, "notes_on_the_results": {"notes": ["The remaining notes are on the crystal's structure and ground state.", "Without spin–orbit coupling, a wide gap in r²SCAN of an oxide of Bi is typically within about 10% of the measured edge of absorption."]}, "run_times": {"this_property": ["Our DFT code, r²SCAN single point with Bader charges (22 atoms, 5×5×5 k-mesh): 34 s on 4 vCPUs (AMD EPYC)."]}}